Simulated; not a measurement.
{"formula": "Y4Cu5Zn3", "space_group": "Pm", "property": "relaxed structure and formation energy", "method": {"name": "r²SCAN", "program": "dft", "known_error": "On alloys and other crystals with few anions or none in our tests, it missed measured formation enthalpies by 0.05 eV per atom and volumes by 1.5% on average. Its competing phases and elements may have used any of our builds. Put on one zero, their energies agreed within 0.13 meV per atom in nine of ten, but about one magnetic run in fifty ended in another state."}, "notes": ["A learned potential took the relaxation's first steps, and DFT finished it. No distortion of lower symmetry was looked for, except any that an order of spins or orbitals brings, so the crystal may be unstable against one.", "The hull is built from a list of measured and predicted phases of these elements, in the same method. Most of those were relaxed by a learned potential and then loosely by DFT, which in a few left the potential's cell as it was.", "In our tests the cohesive energies of 22 transition metals missed by 0.4 eV per atom on average, and a compound carries its elements' errors in proportion.", "The states at the Fermi level are averaged over about 0.1 eV.", "A label such as Y1 counts that element's sites, in the structure's order.", "The formation energy is relative to hcp Y (ferromagnetic in r²SCAN, unlike the real metal; the moments lower that metal by about 40 meV per Y atom), fcc Cu and hcp Zn.", "Our list of phases has no other structure of this formula, so none was compared."], "values": {"formation_energy_eV_per_atom": -0.318, "energy_above_hull_meV_per_atom": 4, "cohesive_energy_eV_per_atom": 3.68, "band_gap_eV": 0.0, "states_at_fermi_level_per_eV_per_atom": 0.64, "unenhanced_sommerfeld_coefficient_mJ_per_K2_per_mol_of_atoms": 1.5, "density_g_per_cm3": 6.58, "volume_Å3_per_atom": 18.29, "magnetic_order": "none", "dimensions_of_bonding": 3, "is_polar": true, "nearest_neighbours_Å": {"Cu–Cu": 2.5, "Cu–Zn": 2.5, "Y–Cu": 2.88}, "neighbours": {"Y1": "7 Cu at 2.93 to 3.25 Å, 5 Zn (1 at 3.02, 2 at 3.04 and 2 at 3.16 Å) and 4 Y (1 at 3.51, 1 at 3.55 and 2 at 3.63 Å)", "Y2": "7 Cu at 2.88 to 3.18 Å, 5 Zn (2 at 2.98, 1 at 3.11 and 2 at 3.15 Å) and 2 Y at 3.51 and 3.55 Å", "Y3": "8 Cu at 2.93 to 3.24 Å, 4 Zn (1 at 2.98, 1 at 3.02 and 2 at 3.05 Å) and 4 Y (1 at 3.47, 1 at 3.56 and 2 at 3.63 Å)", "Y4": "8 Cu at 2.91 to 3.17 Å, 4 Zn (1 at 3.03, 1 at 3.12 and 2 at 3.16 Å) and 2 Y at 3.47 and 3.56 Å", "Cu1": "1 Cu at 2.51 Å, 3 Zn (2 at 2.52 and 1 at 2.69 Å) and 6 Y at 2.88 to 3.25 Å", "Cu2": "4 Cu (2 at 2.50, 1 at 2.51 and 1 at 2.70 Å) and 6 Y at 2.96 to 3.14 Å", "Cu3": "3 Zn (2 at 2.50 and 1 at 2.54 Å), 1 Cu at 2.70 Å and 6 Y at 2.93 to 3.16 Å", "Cu4": "2 Cu at 2.50 Å, 2 Zn at 2.54 and 2.67 Å and 6 Y at 2.93 to 3.13 Å", "Cu5": "4 Zn (2 at 2.51, 1 at 2.52 and 1 at 2.67 Å) and 6 Y at 2.91 to 3.24 Å", "Zn1, Zn2 and Zn3": "4 Cu at 2.50 to 2.69 Å and 6 Y at 2.98 to 3.16 Å"}, "shortest_distances_of_other_pairs_Å": {"Zn–Zn": 3.53}, "lowest_mixture_of_other_formulas": [{"formula": "YCu2", "space_group": "Imma", "share_of_atoms": 0.625, "formation_energy_eV_per_atom": -0.244, "structure_is_from": "the Materials Project"}, {"formula": "YZn2", "space_group": "Imma", "share_of_atoms": 0.375, "formation_energy_eV_per_atom": -0.453, "structure_is_by_analogy": true}], "energy_above_that_mixture_meV_per_atom": 4}, "structure": {"cell": {"a": 6.911, "b": 4.356, "c": 7.292, "beta": 91.59}, "sites": [["Y", "1a", 0, 0, 0], ["Y", "1a", 0.4946, 0, 0.9019], ["Y", "1b", 0.0192, 0.5, 0.3981], ["Y", "1b", 0.5151, 0.5, 0.4891], ["Cu", "1a", 0.2093, 0, 0.6061], ["Cu", "1a", 0.3175, 0, 0.2803], ["Cu", "1a", 0.7082, 0, 0.283], ["Cu", "1b", 0.307, 0.5, 0.1106], ["Cu", "1b", 0.8042, 0.5, 0.7872], ["Zn", "1a", 0.8209, 0, 0.6173], ["Zn", "1b", 0.1897, 0.5, 0.7775], ["Zn", "1b", 0.6939, 0.5, 0.1138]], "relaxed_in": "r²SCAN", "before_relaxation": {"source": "a guess, made by putting other elements into another crystal's structure, and relaxing or resizing it with learned potentials", "space_group": "Pm", "cell": {"a": 6.951, "b": 4.385, "c": 7.24, "beta": 91.08}, "sites": [["Y", "1a", 0, 0, 0], ["Y", "1a", 0.4941, 0, 0.903], ["Y", "1b", 0.0174, 0.5, 0.4012], ["Y", "1b", 0.5102, 0.5, 0.4895], ["Cu", "1a", 0.2034, 0, 0.6092], ["Cu", "1a", 0.3191, 0, 0.2833], ["Cu", "1a", 0.7034, 0, 0.2836], ["Cu", "1b", 0.3114, 0.5, 0.1108], ["Cu", "1b", 0.8077, 0.5, 0.7862], ["Zn", "1a", 0.8189, 0, 0.6163], ["Zn", "1b", 0.1894, 0.5, 0.7813], ["Zn", "1b", 0.6929, 0.5, 0.113]]}}, "notes_on_the_results": {"notes": ["The relaxed crystal is itself among the listed phases, one built by analogy with a form of Nd₄Au₅Zn₃.", "No lower state came from starting with parallel or opposed spins."]}, "run_times": {"relaxation_and_ground_state": ["The learned potential PET-MAD, first guess at the structure, which DFT may not use (12 atoms): 17 s on 4 vCPUs (AMD EPYC).", "r²SCAN single point, 2 runs (12 atoms): 24 s (144 k-points, light settings) and 36 s (48 k-points, spin-polarised) on 4 vCPUs (AMD EPYC).", "r²SCAN single point, 11 runs (12 atoms): from 14 s to 19 s (both of those: 144 k-points, spin-polarised, light settings) on 16 vCPUs (AMD EPYC), summing to 3.1 min.", "r²SCAN relaxation (12 atoms, 180 k-points, 7 steps): 26 s on 16 vCPUs (AMD EPYC).", "r²SCAN single point with band energies (12 atoms, 192 k-points, bands at 294 k-points): 32 s on 16 vCPUs (AMD EPYC).", "Together these used 70 vCPU-minutes."]}}